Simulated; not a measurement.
{"formula": "CaCo4Sn2Ge4", "space_group": "I-42m", "property": "Mössbauer parameters", "of": {"nucleus": "119Sn"}, "method": {"name": "r²SCAN", "program": "dft", "known_error": "In our tests its isomer shifts missed 27 measured ones by 0.12 mm/s on average, and its splittings were typically a quarter off, and too large for tin(II)."}, "notes": ["The parameters are for atoms at rest. Velocities are for the γ ray of 23.87 keV. The splitting has the sign of eQVzz, for the excited level's tabulated quadrupole moment Q of −132 mb (Stone, IAEA, INDC(NDS)-0833, 2021).", "The isomer shift is against CaSnO₃ or SnO₂, from the density at the nucleus by a straight line that is fitted to the measured shifts of 27 sites. How well it ranks similar crystals hasn't been tested.", "Spin–orbit coupling is left out, which can move the gradients at and beside Sn. In our tests it moved some heavy elements' by next to nothing, and Bi's in Bi₂Se₃ by over half.", "The remaining notes are on the crystal's structure and ground state.", "r²SCAN puts the magnetic metals Cr, Fe and Co too low in energy beside many of their compounds, so one that has been made can seem unstable, most of all where that element is among its competing phases."], "values": {"sites": {"Sn": {"isomer_shift_mm_per_s": 1.88, "quadrupole_splitting_mm_per_s": -2.06, "Vzz_1e21_V_per_m2": 24.5, "asymmetry": 0.28, "Vzz_axis": "along c"}}}, "structure": {"cell": {"a": 6.53, "c": 8.398}, "sites": [["Ca", "2a", 0, 0, 0], ["Co", "8i", 0.1615, 0.1615, 0.4066], ["Sn", "4c", 0, 0.5, 0], ["Ge", "8i", 0.1783, 0.1783, 0.6988]], "relaxed_in": "r²SCAN", "starting_structure": "a calculated one from the Open Quantum Materials Database"}, "ground_state": {"method": "r²SCAN", "program": "dft", "energy_above_hull_meV_per_atom": 34, "magnetic_order": "none"}, "notes_on_the_results": {"notes": ["By Löwdin's projections, Sn's valence shell holds 1.39 s and 2.61 p electrons, of which the p orbital along the axis of Vzz holds 0.68 electrons, and the two across it 0.97 each on average. These counts move charge from anions to cations, so they compare only between sites with like neighbours, and to about 0.03 electron. In our tests such counts followed large changes of a gradient, but not always those of about 10%. In a few test crystals an s electron was worth about +3.6 mm/s of shift, and a p electron −0.4."]}, "run_times": {"this_property": ["r²SCAN single point with electric field gradients (11 atoms, 10×10×10 k-mesh): 16 s on 16 vCPUs (AMD EPYC).", "r²SCAN single point with electric field gradients (11 atoms, 8×8×8 k-mesh): 48 s on 4 vCPUs (AMD EPYC).", "r²SCAN single point (11 atoms, 8×8×8 k-mesh): 46 s on 4 vCPUs (AMD EPYC).", "Together these used 11 vCPU-minutes."]}}